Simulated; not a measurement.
{"formula": "Tl7Ag36Te22", "space_group": "Fm-3m", "property": "vacancy", "of": {"defect": "Tl vacancy", "site": ["Tl", "4a", 0, 0, 0], "charge": 0}, "method": {"name": "r²SCAN+rVV10 supercell, relaxed in a fixed cell", "program": "dft", "known_error": "In 25 pure metals the vacancy's energy was 0.3 eV from the measured one on average and up to 1.1 eV off; no alloy or metallic compound was checked, and of magnetic compounds only two oxides, whose O vacancies were 0.3 and 0.9 eV too high."}, "notes": ["It is in a supercell of 65 atoms that repeats every 13.2 Å.", "In the compound the chemical potential of Tl is at most its element's, and wherever it is lower, the vacancy costs less by as much.", "An element's sites are numbered in the order in which the structure lists them.", "The values leave out spin–orbit coupling."], "values": {"formation_energy_with_its_atom_put_in_its_element_eV": 0.88, "the_same_with_no_atom_moved_eV": 0.93, "element_as": "hcp Tl (space group P6_3/mmc)", "change_of_net_moment_muB": 0.0}, "structure": {"cell": {"a": 18.605}, "sites": [["Tl", "4a", 0, 0, 0], ["Tl", "24e", 0.2348, 0, 0], ["Ag", "48h", 0, 0.1941, 0.1941], ["Ag", "96k", 0.1318, 0.1318, 0.258], ["Te", "8c", 0.25, 0.25, 0.25], ["Te", "32f", 0.1088, 0.1088, 0.1088], ["Te", "48i", 0.5, 0.156, 0.156]], "relaxed_in": "r²SCAN+rVV10", "starting_structure": "a measured one from the Crystallography Open Database"}, "ground_state": {"method": "r²SCAN+rVV10", "program": "dft", "energy_above_hull_meV_per_atom": 6, "magnetic_order": "none"}, "notes_on_the_results": {"notes": ["Of the sites that DFT relaxed, the cheapest is Tl1.", "Relaxing moves the nearest atoms: 8 Te by 0.04 Å inwards.", "A learned potential (PET-OMat) gave DFT its first guesses, and found no other low minimum by pushing the atoms around this vacancy. Also relaxed: Tl2, 0.27 eV higher (its largest move is Ag's 0.16 Å). That comparison is only on the relaxation's coarser k-points."]}, "run_times": {"this_property": ["The learned potential PET-OMat, relaxations of a supercell with a vacancy (64 atoms, 2 defect positions): 58 s on 16 vCPUs (AMD EPYC).", "r²SCAN+rVV10 relaxation in a fixed cell, 3 runs (2×2×2 k-mesh): from 16 s (65 atoms, 4 steps) to 39 s (64 atoms, 3 steps) on 16 vCPUs, summing to 92 s.", "r²SCAN+rVV10 single point, 9 runs: from 10 s (65 atoms, 2×2×2 k-mesh) to 52 s (64 atoms, 2×2×2 k-mesh, spin-polarised) on 16 vCPUs, summing to 4.2 min.", "Together these used 1.8 vCPU-hours.", "Its runs, timed or not, include those on the perfect crystal, but not any shared ones behind its element's energy."]}}